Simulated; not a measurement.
{"formula": "Sr2Pb2CuFeO6", "space_group": "Pnc2", "property": "Bader charges", "method": {"name": "r²SCAN+U (U = 2.5 eV on Fe), with Bader's analysis of the density", "program": "our DFT code", "known_error": "In our tests on over 100 crystals, our DFT code's and VASP's mean charges of an element differed by 0.01 e in the median, and by about 0.3 e at most, in perchlorates, where our DFT code's match a calculation with all the electrons."}, "notes": ["Sites are numbered by element in the order of the structure's list, and are given only where an element's atoms differ by 0.05 e or more.", "A Bader charge is not an oxidation state: in a salt it's usually smaller, and in an alloy it also counts how the atoms share the space.", "Our own script averages the atoms' charges, and gives any maximum of the density on a bond between two like atoms of a non-metal or metalloid to those atoms.", "The values leave out spin–orbit coupling.", "The remaining notes are on the crystal's structure and ground state.", "r²SCAN binds monovalent Cu in oxides too weakly against divalent Cu and the metal, by about 0.1 eV for each Cu atom in our test against measurement. So it makes Cu₂O unstable against CuO and Cu, though the real one is stable.", "In our tests on oxides, the gap in r²SCAN with a U missed measured ones by 0.5 eV on average, and was about as often too wide as too narrow.", "With spin–orbit coupling a gap in r²SCAN+U is usually too narrow, so it needn't be nearer the real one than the gap without.", "r²SCAN+U can choose the wrong magnetic order, or give one to a crystal that really has none."], "caution": "The crystal's structure or ground state is in some doubt; see the notes after the results.", "values": {"mean_charges_e": {"Sr": 1.61, "Pb": 1.16, "Cu": 0.54, "Fe": 1.88, "O": -1.32}, "charges_of_unlike_sites_e": {"O1": -1.25, "O2": -1.35, "O3": -1.37}, "mean_basin_volumes_Å3": {"Sr": 16.3, "Pb": 23.5, "Cu": 16.1, "Fe": 7.4, "O": 13.9}}, "structure": {"cell": {"a": 12.217, "b": 5.567, "c": 5.482}, "sites": [["Sr", "4c", 0.3577, -0.0005, 0], ["Pb", "4c", 0.1461, 0.0118, 0.4881], ["Cu", "2a", 0, 0, 0.0276], ["Fe", "2b", 0.5, 0, 0.4991], ["O", "4c", 0.1463, 0.0785, 0.0463], ["O", "4c", 0.3226, -0.0085, 0.4992], ["O", "4c", 0.4981, 0.2499, 0.2489]], "relaxed_in": "r²SCAN+U (U = 2.5 eV on Fe)", "starting_structure": "a measured one from the Crystallography Open Database"}, "ground_state": {"method": "r²SCAN+U", "program": "our DFT code", "energy_above_hull_meV_per_atom": 5, "magnetic_order": "antiferromagnetic"}, "notes_on_the_results": {"notes": ["The remaining notes are on the crystal's structure and ground state.", "The ground state's band edges weren't searched for again with spin–orbit coupling, so its gap with that may be too wide."]}, "run_times": {"this_property": ["Our DFT code, r²SCAN+U single point with Bader charges (48 atoms, 50 k-points, spin-polarised): 2.4 min on 16 vCPUs (AMD EPYC)."]}}